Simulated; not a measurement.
{"formula": "MgCu2Ge", "space_group": "Cmcm", "property": "electric field gradients and quadrupole couplings", "method": {"name": "r²SCAN", "program": "dft", "known_error": "In our tests on 74 crystals, 83 quadrupole couplings of various elements lay typically 10% from the measured ones, and within 25% four times in five, though small ones can be far off."}, "notes": ["The gradients are for atoms at rest. Vzz is the tensor's principal value of largest size. A coupling is the size of eQVzz/h, for the isotope's tabulated quadrupole moment Q (Stone, IAEA, INDC(NDS)-0833, 2021)."], "caution": "Some of these results are doubtful; see the notes after them.", "structure": {"cell": {"a": 3.909, "b": 9.165, "c": 6.707}, "sites": [["Mg", "4c", 0, 0.0608, 0.25], ["Cu", "8f", 0, 0.3648, 0.0621], ["Ge", "4c", 0, 0.7688, 0.25]], "relaxed_in": "r²SCAN", "starting_structure": "a calculated one from the Alexandria database"}, "values": {"sites": {"Mg": {"Vzz_1e21_V_per_m2": 0.61, "asymmetry": 0.37, "isotope": "25Mg", "quadrupole_coupling_size_MHz": 2.93, "highest_NQR_line_MHz": 0.857}, "Cu": {"Vzz_1e21_V_per_m2": -2.21, "asymmetry": 0.08, "Vzz_axis": "at 43° to its shortest bond (to Ge)", "isotope": "63Cu", "quadrupole_coupling_size_MHz": 11.7, "highest_NQR_line_MHz": 5.87}, "Ge": {"Vzz_1e21_V_per_m2": 3.7, "asymmetry": 0.55, "isotope": "73Ge", "quadrupole_coupling_size_MHz": 17.5, "highest_NQR_line_MHz": 2.85}}}, "ground_state": {"method": "r²SCAN", "program": "dft", "energy_above_hull_meV_per_atom": 109, "magnetic_order": "none"}, "notes_on_the_results": {"notes": ["Among the atoms of Cu, Vzz lies along 2 different directions.", "By Löwdin's projections, Cu's d orbitals hold 9.76 electrons, and dxy + dx²−y² − (dxz + dyz)/2 − dz² is +0.04, with z along the axis of Vzz. These counts move charge from anions to cations, so they compare only between sites with like neighbours, and to about 0.03 electron. A positive imbalance makes Vzz more positive, but uneven p orbitals, which aren't counted, often outweigh it.", "At Mg and Ge, a coarser mesh of k-points may change the gradient by up to a quarter, or by 0.04 × 10²¹ V/m² where it is small."]}, "run_times": {"this_property": ["r²SCAN single point with electric field gradients, 2 runs (8 atoms): 16 s (1,728 k-points) and 23 s (3,240 k-points) on 16 vCPUs (Intel Xeon).", "r²SCAN single point (8 atoms, 800 k-points): 26 s on 4 vCPUs (AMD EPYC).", "Together these used 12 vCPU-minutes."]}}